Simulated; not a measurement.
{"formula": "AgScSi2O6", "space_group": "C2/c", "property": "electric field gradients and quadrupole couplings", "method": {"name": "r²SCAN", "program": "dft", "known_error": "In our tests on 74 crystals, 83 quadrupole couplings of various elements lay typically 10% from the measured ones, and within 25% four times in five, though small ones can be far off."}, "notes": ["The gradients are for atoms at rest. Vzz is the tensor's principal value of largest size. A coupling is the size of eQVzz/h, for the isotope's tabulated quadrupole moment Q (Stone, IAEA, INDC(NDS)-0833, 2021). A site's number counts its element's sites in the structure's order.", "The remaining notes are on the crystal's structure and ground state.", "r²SCAN puts Cu's and Ag's filled d levels too high, so such a compound's gap is typically 0.8 to 1.5 eV too narrow, and can close."], "values": {"sites": {"Ag": {"Vzz_1e21_V_per_m2": 7.97, "asymmetry": 0.27}, "Sc": {"Vzz_1e21_V_per_m2": 1.78, "asymmetry": 0.7, "Vzz_axis": "at 64° to its shortest bond (to O)", "isotope": "45Sc", "quadrupole_coupling_size_MHz": 9.48, "highest_NQR_line_MHz": 1.93}, "Si": {"Vzz_1e21_V_per_m2": -3.15, "asymmetry": 0.13}, "O1": {"Vzz_1e21_V_per_m2": 4.79, "asymmetry": 0.29, "isotope": "17O", "quadrupole_coupling_size_MHz": 2.96, "highest_NQR_line_MHz": 0.875}, "O2": {"Vzz_1e21_V_per_m2": 4.79, "asymmetry": 0.49, "isotope": "17O", "quadrupole_coupling_size_MHz": 2.97, "highest_NQR_line_MHz": 0.853}, "O3": {"Vzz_1e21_V_per_m2": 8.57, "asymmetry": 0.1, "isotope": "17O", "quadrupole_coupling_size_MHz": 5.31, "highest_NQR_line_MHz": 1.59}}}, "structure": {"cell": {"a": 9.918, "b": 9.191, "c": 5.36, "beta": 106.77}, "sites": [["Ag", "4e", 0, 0.2037, 0.25], ["Sc", "4e", 0, 0.6081, 0.25], ["Si", "8f", 0.2095, 0.0848, 0.7636], ["O", "8f", 0.1195, 0.4293, 0.1404], ["O", "8f", 0.1447, 0.2454, 0.7072], ["O", "8f", 0.1505, 0.0075, 0.989]], "relaxed_in": "r²SCAN", "starting_structure": "a guess, made by putting other elements into another crystal's structure, and relaxing or resizing it with learned potentials"}, "ground_state": {"method": "r²SCAN", "program": "dft", "energy_above_hull_meV_per_atom": 6, "magnetic_order": "none"}, "run_times": {"this_property": ["r²SCAN single point with electric field gradients (20 atoms, 168 k-points): 7 s on 16 vCPUs (AMD EPYC)."]}}